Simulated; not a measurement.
{"step": "Si–H → bare Si + H in a nearby bond, in a cell of charge +1", "site": "a dangling bond on Si, backed by three Si (a model of the Pb1 centre)", "place": "1.0 Å into the Si from interface 2, Si(001) under Si₄O₅N₂", "stack": "Si₄O₅N₂ on Si(001)", "series": ["H that leaves one passivated site, to end in a nearby bond (at H122, a dangling bond on Si, backed by three Si (a model of the Pb1 centre)) in a stack of Si₄O₅N₂ on Si(001), by the charge", "the step X–H → bare X + H in a nearby bond, in a cell of charge +1 (X is the site's own atom), at the dangling bonds in a stack of Si₄O₅N₂ on Si(001)"], "model": "The clean cell has 236 atoms and is 11.5 × 11.5 Å in the plane. It repeats 18 Å of Si and 11 Å of amorphous Si₄O₅N₂, with no vacuum. In the plane the Si has r²SCAN's lattice constant (a = 5.444 Å). The film is one small, fully bonded network of about 2.4 g/cm³, which stands in for the glass. The channel's atoms with one, two and three bonds to O or N number 4, 4 and 1 at interface 1, and 4, 5 and 3 at interface 2. The cell is one of 48 networks that were annealed by switching bonds under a model of springs, with six H atoms on chosen sorts of site. The learned potential PET-MAD relaxed the lowest, and r²SCAN chose among eight for a low energy, a clean gap, a small field in the channel and a usual density. The cell was aged until 47 anneals and pushes with PET-MAD proposed nothing that r²SCAN put 0.01 eV lower. r²SCAN then relaxed its atoms and its period. A real interface has many local structures, and this is only one.", "method": "Plane-wave PAW DFT in our DFT code, with waves that fade out about a cutoff of 510 eV and end at 561, the one k-point (¼, ¼, ¼) and 0.01 eV of Gaussian smearing. A model of springs sketched routes for this step, with its possible partners and the sides from which they meet. A learned potential followed those, and proposed 3 routes. The meta-GGA r²SCAN took a single point at each one's top, and relaxed the ends of each, with all atoms free in a fixed lattice. It ran a climbing-image nudged elastic band of five inner images on 2 of them, and the one with about the lowest top is given, with a preference for the named bonds and for low ends. The screened hybrid HSE06 then relaxed that route's ends and band again. The values in the double range-separated hybrid HISS are single points on HSE06's structures. A charge's periodic images are removed by this study's own solution of Komsa and Pasquarello's model for layered dielectrics. A band edge is the bulk's in the same functional, lined up by the potential in its layer. Every functional's start, top and end were solved with a search for lower electronic states. This is one step at one site of one model, and another mechanism can be lower. The energies have no vibrations, tunnelling or temperature.", "known_errors": "Against 10 measured activation energies of H₂'s reaction with dangling bonds and of the H's loss, with zero-point terms, HSE06 was 0.35 eV off on average (16% of their size). That missed our marks, but beat predicting no change between like cases. The others' mean misses were: HISS 0.36 eV (17%), r²SCAN 0.39 eV (18%). At the Si and Ge of a channel, its barriers counted from H₂ in the gas were on average 0.33 eV too low (21%), and its energies to free an H atom 0.48 eV too high (18%). Some of the measured barriers count from H₂ dissolved in the oxide, which could move that first error by 0.1 eV (6%) either way. Those are all in Si, SiGe, SiC or SiO₂, and no other material's, passivant's or step's energy was checked. In 162 cases drawn at random, a wider search from another seed found a top over 0.1 eV lower in r²SCAN for 11, by up to 1.05 eV (65% of its barrier). In 124 cases, VASP's r²SCAN barrier on the same structures differed by 0.01 eV on average (0.9%).", "notes": ["In r²SCAN another route's end, with the products placed otherwise, lies 0.51 eV under this one's, so the barrier from there is that much higher.", "In HSE06, HISS and r²SCAN the start has a hole in the stack's own bands, or on atoms further from the site. Its energy then may depend on this thin cell, so no barrier or reaction energy uses it."], "conventions": "The reaction energy is the end's less the start's. Each is this route's own local minimum, with the reactants or the products side by side, and their lowest form can lie well under it. Atoms keep their numbers in the clean stack, but for added ones and the site's own H, which follow those, and z runs across the layers. Each near atom is given in one periodic image, so a bond may cross the cell's edge. An IAO charge is an atom's charge in our DFT code's intrinsic atomic orbitals. This thin cell's gap is wider than the bulk's, so it can hold a carrier on atoms that it would leave in a thick layer.", "bonds_in_HSE06": {"broken": ["Si2–H237", "Si4–Si10"], "formed": ["Si4–H237", "Si10–H237"]}, "reverse_barrier_eV": {"HSE06": 0.23, "HISS": 0.35, "r²SCAN": 0.18}, "eV over the neutral passivated site alone and a hole at the valence edge of Si": {"top": {"HSE06": 2.05, "HISS": 2.09, "r²SCAN": 2.17}, "end": {"HSE06": 1.82, "HISS": 1.73, "r²SCAN": 1.99}}, "paths": {"HSE06": {"distance_along_it_angstrom": [0.0, 0.57, 1.14, 1.75, 2.34, 2.81, 3.2], "uncorrected_energy_eV": [0.0, 0.1, 0.56, 1.32, 1.7, 1.52, 1.47], "lengths_angstrom": {"Si2–H237": [1.47, 1.48, 1.48, 1.57, 2.0, 2.45, 2.64], "Si4–Si10": [2.31, 2.32, 2.33, 2.34, 2.47, 2.69, 2.87], "Si4–H237": [3.83, 3.42, 2.94, 2.52, 1.99, 1.65, 1.59], "Si10–H237": [3.16, 2.94, 2.5, 1.89, 1.59, 1.56, 1.55]}}, "r²SCAN": {"distance_along_it_angstrom": [0.0, 0.59, 1.18, 1.69, 2.3, 2.81, 3.24], "uncorrected_energy_eV": [0.0, 0.11, 0.61, 1.37, 1.8, 1.65, 1.61], "lengths_angstrom": {"Si2–H237": [1.47, 1.47, 1.48, 1.56, 2.03, 2.51, 2.69], "Si4–Si10": [2.31, 2.31, 2.33, 2.35, 2.47, 2.71, 2.92], "Si4–H237": [3.81, 3.38, 2.87, 2.51, 1.97, 1.65, 1.58], "Si10–H237": [3.15, 2.93, 2.46, 1.94, 1.59, 1.56, 1.55]}}}, "hydrogen's_vibrations_in_r²SCAN": {"moving_atoms_with_all_others_held": ["H237"], "harmonic_modes_per_cm": {"start": [588, 728, 2270], "top": ["608i", 721, 1675], "end": [653, 863, 2204]}, "zero_point_energy_to_add_eV": {"barrier": {"H": -0.074, "D": -0.052}, "reverse_barrier": {"H": -0.082, "D": -0.058}, "reaction_energy": {"H": 0.008, "D": 0.006}}}, "rates": {"about": "Estimates as (kT/h) exp(−barrier/kT), with any zero-point term above, and with no entropy or tunnelling. They are for atoms that already lie as at that end, so the supply of a reactant isn't in them. A barrier under 0.15 eV has none, nor has a path with no top between its ends, or an end that is held or that lies over a dip. The isotope ratio is from the harmonic partition functions of the modes above. An error of 0.1 eV is a factor of 18 at 125 °C, and of 6 at 400 °C.", "reverse at 125 °C": {"log10_per_second": {"HISS": 9.5}, "rate_over_that_with_D_for_every_moving_H": 2.2}, "reverse at 400 °C": {"log10_per_second": {"HISS": 11.1}, "rate_over_that_with_D_for_every_moving_H": 1.7}}, "electrons_in_HSE06": {"gap of Si, eV": 1.13, "start": {"iao_charges": {"H237": -0.06, "Si2": 0.04, "Si4": 1.09, "Si10": -0.1}, "hirshfeld_spins": {"Si30": 0.02, "Si10": 0.02, "Si12": 0.02, "Si4": 0.02}}, "top": {"iao_charges": {"H237": 0.04, "Si2": -0.03, "Si4": 1.14, "Si10": 0.04}, "hirshfeld_spins": {"Si2": 0.5}, "localised orbitals over the valence edge of Si": [{"eV": 0.64, "spin": "down", "filling": 0.0, "largest_shares": {"Si2": 0.28, "Si10": 0.09, "H237": 0.08, "Si22": 0.07}}]}, "end": {"iao_charges": {"H237": -0.12, "Si2": -0.06, "Si4": 1.28, "Si10": 0.18}, "hirshfeld_spins": {"Si2": 0.55}, "localised orbitals over the valence edge of Si": [{"eV": 0.87, "spin": "down", "filling": 0.0, "largest_shares": {"Si2": 0.37, "Si10": 0.06}}]}}, "ends_in_HSE06": {"start": [{"atom": "H237", "bonds_angstrom": {"Si2": 1.47}}, {"atom": "Si2", "bonds_angstrom": {"H237": 1.47, "Si3": 2.33, "Si10": 2.331, "Si11": 2.345}, "bond_angles_degrees": [102.2, 104.6, 107.5, 110.2, 113.4, 117.7]}, {"atom": "Si4", "bonds_angstrom": {"O230": 1.655, "O219": 1.659, "Si10": 2.311, "Si13": 2.316}, "bond_angles_degrees": [103.3, 104.1, 104.6, 104.6, 118.3, 122.9]}, {"atom": "Si10", "bonds_angstrom": {"Si4": 2.311, "Si22": 2.313, "Si19": 2.323, "Si2": 2.331}, "bond_angles_degrees": [103.5, 104.7, 105.0, 109.7, 115.0, 118.2]}], "end": [{"atom": "H237", "bonds_angstrom": {"Si10": 1.548, "Si4": 1.594}, "bond_angles_degrees": [132.2]}, {"atom": "Si2", "bonds_angstrom": {"Si11": 2.298, "Si10": 2.315, "Si3": 2.335}, "bond_angles_degrees": [105.2, 108.9, 109.1]}, {"atom": "Si4", "bonds_angstrom": {"H237": 1.594, "O230": 1.623, "O219": 1.629, "Si13": 2.267}, "bond_angles_degrees": [88.3, 90.3, 107.7, 108.7, 128.9, 135.2]}, {"atom": "Si10", "bonds_angstrom": {"H237": 1.548, "Si2": 2.315, "Si22": 2.32, "Si19": 2.325}, "bond_angles_degrees": [83.8, 105.7, 109.1, 109.9, 118.3, 123.6]}]}, "near_atoms_in_HSE06_angstrom": {"start": {"H237": [-0.05, -1.57, -1.24], "Si10": [0.01, 0.02, 1.48], "Si4": [0.04, 1.96, 0.22], "Si2": [0.48, -1.81, 0.12], "O219": [-1.41, 1.96, -0.58], "O230": [1.5, 1.93, -0.56], "O233": [-2.44, -2.11, -0.76], "Si19": [-2.02, 0.07, 2.61], "Si3": [2.78, -1.85, -0.24], "Si22": [1.88, 0.17, 2.84], "O232": [3.12, -0.96, -1.53], "O195": [1.69, 0.49, -3.11], "Si5": [3.14, 1.86, -0.29], "Si9": [-3.05, 2.03, -0.4], "O214": [-1.91, -0.96, -3.05], "O208": [0.55, -1.8, -3.56], "Si172": [-2.35, -2.36, -2.36], "O120": [3.76, -1.31, 0.94], "Si11": [0.0, -3.87, 1.13], "Si13": [0.04, 3.99, 1.34], "Si166": [0.93, -0.37, -4.23], "O121": [3.35, -3.36, -0.3], "N133": [-1.26, -3.62, -2.78], "Si30": [1.9, -1.88, 3.97], "Si29": [-1.99, -1.9, 3.9], "Si23": [1.85, -3.84, 2.6], "Si159": [0.08, -3.32, -3.82], "Si25": [1.9, 3.88, 2.72], "Si1": [0.39, 5.72, -0.26]}, "top, those over 0.1 Å from the start": {"H237": [0.0, 0.0, 0.0], "Si10": [0.01, -0.07, 1.58], "Si2": [0.48, -1.93, 0.21], "Si11": [-0.05, -3.98, 1.17]}, "end, those over 0.1 Å from the start": {"H237": [-0.02, 0.6, 0.31], "Si10": [0.0, -0.26, 1.6], "Si4": [0.04, 2.17, 0.07], "Si2": [0.45, -2.0, 0.14], "O219": [-1.42, 2.07, -0.63], "O230": [1.51, 2.02, -0.6], "Si11": [-0.02, -3.99, 1.18]}}, "other_routes_in_r²SCAN": ["Its top lies 0.10 eV over the given one's."], "run_times": ["r²SCAN relaxation in our DFT code (236 atoms): 60 s on 16 vCPUs (AMD EPYC).", "r²SCAN single point with a search for lower states in our DFT code, 4 runs (236 atoms): 93 to 218 s each on 16 vCPUs (AMD EPYC, Intel Xeon).", "sketches of the reaction's routes from a model of springs: 5 s on 2 vCPUs (AMD EPYC).", "searches for saddles and their ends with a learned potential, and not DFT (236 atoms): 26 s on one shared H100.", "r²SCAN single point in our DFT code, 3 runs (236 atoms): 52 to 77 s each on 16 vCPUs (AMD EPYC, Intel Xeon).", "r²SCAN relaxation of a reaction's end in our DFT code, 6 runs (236 atoms): 92 to 215 s each on 16 vCPUs (AMD EPYC, Intel Xeon).", "r²SCAN elastic band in our DFT code, 2 runs (236 atoms): 1,133 to 1,258 s each on 16 vCPUs (AMD EPYC).", "HSE06 relaxation in our DFT code (236 atoms): 245 s on 16 vCPUs (AMD EPYC).", "HSE06 single point with a search for lower states in our DFT code, 4 runs (236 atoms): 29 to 33 s each on one H200.", "HSE06 relaxation of a reaction's end in our DFT code, 2 runs (236 atoms): 18 to 28 s each on one H200.", "HSE06 elastic band in our DFT code (236 atoms): 150 s on one H200.", "HISS single point with a search for lower states in our DFT code, 4 runs (236 atoms): 45 to 50 s each on one H200.", "r²SCAN displacements of hydrogen in our DFT code, 3 runs (236 atoms): 315 to 331 s each on 16 vCPUs (Intel Xeon)."]}